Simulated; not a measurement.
{"formula": "C16H14O2S", "space_group": "P-1", "property": "Bader charges", "method": {"name": "r²SCAN+rVV10, with Bader's analysis of the density", "program": "our DFT code", "known_error": "In our tests on over 100 crystals, our DFT code's and VASP's mean charges of an element differed by 0.01 e in the median, and by about 0.3 e at most, in perchlorates, where our DFT code's match a calculation with all the electrons."}, "notes": ["Sites are numbered by element in the order of the structure's list, and are given only where an element's atoms differ by 0.05 e or more.", "A Bader charge is not an oxidation state: in a salt it's usually smaller, and in an alloy it also counts how the atoms share the space.", "Our own script averages the atoms' charges, and gives any maximum of the density on a bond between two like atoms of a non-metal or metalloid to those atoms."], "caution": "The crystal's structure or ground state is in some doubt; see the notes after the results.", "values": {"mean_charges_e": {"C": 0.05, "H": 0.1, "O": -1.21, "S": 0.13}, "charges_of_unlike_sites_e": {"C1": 0.02, "C2": -0.03, "C3": -0.04, "C4": -0.01, "C5": -0.04, "C6": -0.03, "C7": -0.04, "C8": -0.05, "C9": -0.03, "C10": -0.03, "C11": -0.2, "C12": 0.9, "C13": -0.15, "C14": -0.01, "C15": -0.04, "C16": 0.61, "H1": 0.06, "H2": 0.05, "H3": 0.08, "H4": 0.04, "H5": 0.05, "H6": 0.07, "H7": 0.08, "H8": 0.07, "H9": 0.08, "H10": 0.09, "H11": 0.64, "H12": 0.05, "H13": 0.06, "H14": 0.05}, "mean_basin_volumes_Å3": {"C": 10.4, "H": 6.1, "O": 16.8, "S": 26.1}}, "structure": {"cell": {"a": 6.49, "b": 6.813, "c": 14.861, "alpha": 91.34, "beta": 93.26, "gamma": 105.57}, "sites": [["C", "2i", 0.0009, 0.2613, 0.0376], ["C", "2i", 0.0091, 0.2247, 0.5843], ["C", "2i", 0.0401, 0.2361, 0.6774], ["C", "2i", 0.056, 0.7514, 0.8017], ["C", "2i", 0.0794, 0.2808, 0.1281], ["C", "2i", 0.1098, 0.2679, 0.8783], ["C", "2i", 0.1519, 0.2947, 0.9687], ["C", "2i", 0.1866, 0.2665, 0.5317], ["C", "2i", 0.2228, 0.7891, 0.9807], ["C", "2i", 0.2463, 0.2908, 0.7209], ["C", "2i", 0.2779, 0.8057, 0.8211], ["C", "2i", 0.286, 0.3077, 0.8195], ["C", "2i", 0.3075, 0.8106, 0.6351], ["C", "2i", 0.3588, 0.823, 0.9115], ["C", "2i", 0.3921, 0.3194, 0.5724], ["C", "2i", 0.4249, 0.3342, 0.6664], ["H", "2i", -0.0129, 0.7326, 0.7329], ["H", "2i", 0.0531, 0.7833, 0.1509], ["H", "2i", 0.0995, 0.7957, 0.2834], ["H", "2i", 0.1521, 0.816, 0.4472], ["H", "2i", 0.1641, 0.2587, 0.4586], ["H", "2i", 0.2044, 0.9132, 0.6306], ["H", "2i", 0.2512, 0.3236, 0.1436], ["H", "2i", 0.2136, 0.6518, 0.6258], ["H", "2i", 0.2909, 0.7963, 0.0494], ["H", "2i", 0.3199, 0.3476, 0.9924], ["H", "2i", 0.3915, 0.611, 0.2303], ["H", "2i", 0.4223, 0.8469, 0.5832], ["H", "2i", 0.5323, 0.3546, 0.5333], ["H", "2i", 0.5305, 0.8622, 0.9268], ["O", "2i", 0.3743, 0.6093, 0.2978], ["O", "2i", 0.4767, 0.3583, 0.8524], ["S", "2i", 0.4676, 0.853, 0.7401]], "relaxed_in": "r²SCAN+rVV10", "starting_structure": "a measured one from the Crystallography Open Database"}, "ground_state": {"method": "r²SCAN+rVV10", "program": "our DFT code", "energy_above_hull_meV_per_atom": 176, "magnetic_order": "none"}, "notes_on_the_results": {"notes": ["The remaining notes are on the crystal's structure and ground state.", "Its volume ends 6% smaller than in the measured structure from which it began. The calculation leaves out thermal and zero-point expansion.", "In our tests on crystals of molecules, so narrow a gap in r²SCAN+rVV10 was typically 25 to 40% narrower than HSE06's, which may itself be too narrow."]}, "run_times": {"this_property": ["Our DFT code, r²SCAN+rVV10 single point with Bader charges (66 atoms, 72 k-points): 46 s on 16 vCPUs (Intel Xeon)."]}}